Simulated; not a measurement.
{"formula": "Ba4Sc3O10", "space_group": "I4/mmm", "property": "band gap", "method": {"name": "HSE06, without phonons or spin–orbit coupling", "program": "dft", "known_error": "In our tests HSE06 and r²SCAN disagreed on which magnets are half-metals, as on Co₂MnSi and Co₂FeSi, and we have no test of one spin's gap against measurement."}, "notes": ["HSE06 exaggerates a metal's splitting of the spins, and can make a half-metal of one that really has no such gap, or no moments.", "The calculation keeps the crystal's symmetry, so it could miss a gap that needs orbitals or charges to order, or atoms to pair.", "The remaining notes are on the crystal's structure and ground state.", "Without a U, r²SCAN can turn an insulating oxide or halide with moments into a metal.", "r²SCAN can give a metal moments that are too large, or that the real one lacks, and can choose the wrong order."], "caution": "The crystal's structure or ground state is in some doubt; see the notes after the results.", "structure": {"cell": {"a": 4.181, "c": 29.993}, "sites": [["Ba", "4e", 0, 0, 0.2984], ["Ba", "4e", 0, 0, 0.4311], ["Sc", "2a", 0, 0, 0], ["Sc", "4e", 0, 0, 0.1392], ["O", "4c", 0, 0.5, 0], ["O", "4e", 0, 0, 0.0698], ["O", "4e", 0, 0, 0.2098], ["O", "8g", 0, 0.5, 0.1392]], "relaxed_in": "r²SCAN", "starting_structure": "a calculated one from the Alexandria database"}, "values": {"band_gap_eV": 0.0, "gap_of_one_spin_eV": 5.82, "sizes_of_the_largest_moments_within_atomic_spheres_μB": {"O": 0.36}}, "ground_state": {"method": "r²SCAN", "program": "dft", "energy_above_hull_meV_per_atom": 91, "band_gap_eV": 0.0, "magnetic_order": "ferromagnetic", "kind_of_order_is_decided_in_this_method": false}, "notes_on_the_results": {"notes": ["It is a half-metal in HSE06: the majority spin has a gap of 5.82 eV, with the Fermi level about 0.7 eV above the gap's lower edge.", "In r²SCAN it is a half-metal too.", "The remaining notes are on the crystal's structure and ground state.", "The magnetic order is undecided, since the lowest states are too close to rank with confidence."]}, "run_times": {"this_property": ["HSE06 single point with band energies (17 atoms, 81 k-points, bands at 10 k-points, spin-polarised): 7.6 min on 16 vCPUs (AMD EPYC)."]}}